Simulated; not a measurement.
{"formula": "LuTaO4", "space_group": "I4_1/a", "property": "point defect", "of": {"defect": "Nd on Lu's site"}, "method": {"name": "r²SCAN supercell at one k-point, searched from several starting structures in PBEsol, corrected for its size, and set against HSE06's band edges, with the 4f electrons of Nd held in the core, as many as Nd³⁺ has", "program": "VASP 6.6.1, with our DFT code for the band edges and the permittivity, and pydefect 0.10.1 for the correction", "known_error": "This sort of defect wasn't checked systematically, but donors' levels deeper than 0.1 eV were 0.4 eV from measured ones on average, and anion vacancies' 0.6 eV; any level at which the 4f shell of Nd gains or loses an electron is missing, and so is any charge that needs one; formation energies were 0.5 eV off for Schottky and Frenkel pairs, nearly all in halides, and a like calculation of neutral oxygen vacancies was 0.8 eV off."}, "notes": ["Charges from +2 to −2 were calculated, in a supercell of 60 atoms whose images lie 9.7 Å apart. There, at one mean-value k-point, away from Γ, VASP relaxed 17 defect structures with PBEsol, and then, with r²SCAN, the best at each charge that the defect held. A relaxation stops, often at its first step in the second functional, once it is predicted to gain under 4 meV more in the first or 8 meV in the second, and that gain is counted. One that runs out of steps may have up to 50 meV left. The size correction (after Kumagai and Oba) uses a static permittivity of 16 to 25 by axis.", "The 4f electrons of Nd are held in the core, so any band edge, level or trapping that they would bring is left out.", "O₂ is taken as no richer than at 1000 K and 1 bar, and all else is at 0 K.", "An electron that might trap itself beside it wasn't sought. This Nd has no valence electron left to give once the defect's charge is 0, so at +2 the further holes are on the host's atoms. Only the nearest neighbours are listed, so longer bonds may be left out. In such a compound of Ta, HSE06's gap may be too wide as well as too narrow, and the levels' depths err with it. The edges' error also passes into the formation energies of charged states, and of those with a shallow or localised carrier.", "The remaining notes are on the crystal's structure and ground state.", "In a wide-gap oxide of Ti, V, Nb, Ta, Mo or W, the gap in r²SCAN is typically 0 to 15% below the measured edge of absorption, by our tests."], "caution": "Some of these results are doubtful; see the notes after them.", "values": {"host_band_gap_eV": 6.01, "stable_charges": [0], "further_charges_may_be_stable": true, "transition_levels": [], "formation_energy_with_fermi_level_at_valence_band_top_eV": {"0": 0.35}, "formation_energy_with_fermi_level_in_mid_gap_eV": 0.35, "growth_for_these_energies": {"favours_the_defect": "most", "chemical_potentials_from_elements_at_0_K_eV": {"Nd": -8.51, "Lu": -8.59}, "in_equilibrium_with": ["solid NdTaO₄ from the Materials Project"]}}, "structure": {"origin_choice": 2, "cell": {"a": 5.134, "c": 10.794}, "sites": [["Lu", "4a", 0, 0.25, 0.125], ["Ta", "4b", 0, 0.25, 0.625], ["O", "16f", 0.1848, 0.0007, 0.2834]], "relaxed_in": "r²SCAN", "starting_structure": "a guess, made by putting other elements into another crystal's structure, and relaxing or resizing it with learned potentials"}, "ground_state": {"method": "r²SCAN", "program": "our DFT code", "energy_above_hull_meV_per_atom": 14, "magnetic_order": "none"}, "notes_on_the_results": {"notes": ["Aligned by the mean electrostatic potential, HSE06's valence-band top lies 0.73 eV below r²SCAN's, and its conduction-band bottom 0.43 eV above r²SCAN's, whose gap is 4.85 eV with the supercell's settings. These values leave out spin–orbit coupling, which narrows the ground state's gap by 0.05 eV. Unless it is said below, a deep level stays put while those edges move, so its depth changes by that edge's shift.", "At a charge of 0, it has 8 O at 2.40 Å, where Lu had 8 O at 2.29 to 2.34 Å. At a charge of +2, it has 8 O at 2.30 to 2.49 Å, where Lu had 8 O at 2.29 to 2.34 Å, and one O atom has moved 1.1 Å off its site, and two O have formed a bond of 1.50 Å. At a charge of +1 the defect has the localised hole. 54% of its orbital is on one O, with 20% on another O nearby. The first O's 2 bonds to Ta, of 1.88 to 2.76 Å, lengthen by 0.07 Å, and its 2 bonds to Lu, of 2.27 to 2.32 Å, lengthen by 0.09 Å.", "The following capture's numbers are only for information, and aren't settled, since the energy of one of its two charges isn't. At a charge of +1 the defect can capture an electron from the conduction-band bottom, which frees 5.49 eV. The atoms then move, by 4.1 amu^½ Å in mass-weighted distance, and give 1.09 eV to phonons, so the emission peaks at 4.39 eV. Of that relaxation, 0.37 eV is the correction for the cell's size, mostly for the ions' polarisation beyond it. The motion and its forces are only those within the cell. By the forces that set off that motion, the phonons' mean energy is 52 meV, and so the Huang–Rhys factor is 21. That makes the band 0.56 eV wide at half its height in the cold, and 0.64 eV at 300 K. The two states' parabolas cross 4.4 eV up, which is the classical barrier to capture without light. Any error in HSE06's gap passes into these energies.", "A hole traps itself beside it by 0.52 eV, and in the perfect crystal by 0.45 eV, so the defect hardly binds it, and the energy and levels at a charge of +1 aren't counted. Whether a charge more positive than 0 is stable isn't known, since that turns on an energy that this method can't give.", "These numbers aren't settled, and are only for information. With the Fermi level at the valence-band top, the formation energy came out at −0.59 eV at a charge of +2 and −0.17 eV at +1. A localised carrier's energy is from an orbital of the distorted cell without it, and moves with its band edge from r²SCAN to HSE06. Counted from the valence-band top, the runs put the level (+2/+1) at 0.42 eV and the level (+1/0) at 0.52 eV.", "The remaining notes are on the crystal's structure and ground state.", "The crystal lies 14 meV per atom above another structure of this formula, one from the Materials Project in space group P2/c."]}, "run_times": {"this_property": ["Our DFT code, r²SCAN single point (12 atoms, 75 k-points): 9 s on 4 vCPUs (Intel Xeon).", "Our DFT code, HSE06 single point with band energies (12 atoms, 32 k-points, bands at 2 k-points): 15 s on 16 vCPUs (AMD EPYC).", "Our DFT code, r²SCAN single point with band energies (12 atoms, 128 k-points, bands at 4 k-points): 12 s on 4 vCPUs (Intel Xeon).", "Our DFT code, r²SCAN DFPT Γ-point phonons, permittivity and Born charges with their ground state (12 atoms, 75 k-points, further k-points of its own for the field's response): 17 s on 16 vCPUs (AMD EPYC).", "pydefect, finite-size charge corrections, 19 runs: 2 to 4 s each on 4 vCPUs, summing to 43 s.", "Its runs, timed or not, include those on the perfect crystal, and any on an element, but not those behind its hull of competing phases."]}}